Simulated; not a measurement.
{"formula": "Au4Sn2BiSb", "space_group": "I4/mmm", "property": "plasma frequency and Fermi velocity", "method": {"name": "r²SCAN", "program": "The DFT code and BoltzTraP2 26.3.1", "known_error": "In our tests on 28 metals, its plasma frequencies missed the measured ones by 13% in the median and were mostly too high, most of all in the magnets Fe and FeSn, at 1.7 and 2.6 times the measured."}, "notes": ["BoltzTraP2 interpolated the bands from 3564 irreducible k-points. The sums over the Fermi surface are at 300 K, without spin–orbit coupling. The plasma frequency is Drude's, unscreened. All electrons are taken to have one mean free path λ, which isn't calculated. Correlations that make electrons heavier are left out."], "structure": {"cell": {"a": 5.743, "c": 11.514}, "sites": [["Au", "4c", 0, 0.5, 0], ["Au", "4e", 0, 0, 0.2551], ["Sn", "4d", 0, 0.5, 0.25], ["Bi", "2a", 0, 0, 0], ["Sb", "2b", 0, 0, 0.5]], "relaxed_in": "r²SCAN", "starting_structure": "a calculated one from the Alexandria database"}, "values": {"plasma_frequency_eV": 8.66, "rms_fermi_velocity_1e5_m_per_s": 12.3, "resistivity_times_mean_free_path_1e-16_ohm_m2": 8.49, "lowest_plasma_frequency_eV": 7.9, "highest_plasma_frequency_eV": 9.01, "resistivity_times_mean_free_path_along_best_axis_1e-16_ohm_m2": 7.94, "resistivity_times_mean_free_path_along_worst_axis_1e-16_ohm_m2": 9.83}, "ground_state": {"method": "r²SCAN", "program": "dft", "energy_above_hull_meV_per_atom": 42, "magnetic_order": "none"}, "notes_on_the_results": {"notes": ["The plasma frequency is 9.01 eV in the ab plane and 7.90 along c, with a root mean square of 8.66. On their own k-mesh, these sums have 0.45 states per eV and atom at the Fermi level.", "The resistivity times λ is 7.94 × 10⁻¹⁶ Ω m² in the ab plane and 9.83 along c, with a harmonic mean of 8.49.", "The remaining notes are on the crystal's structure and ground state.", "The crystal's relaxation began in space group Fmmm with 8 atoms in the primitive cell, and ended within 0.03 Å of the higher symmetry of space group I4/mmm."]}, "run_times": {"this_property": ["r²SCAN single point with band energies (8 atoms, 245 k-points, bands at 79 k-points): 27 s on 4 vCPUs (AMD EPYC).", "r²SCAN single point with band energies, 10 runs (8 atoms, 245 k-points): from 12 s (bands at 183 k-points) to 38 s (bands at 1,188 k-points) on 16 vCPUs (AMD EPYC), summing to 4.1 min.", "BoltzTraP2, band interpolation and Boltzmann transport, 4 runs (8 atoms, 8 bands): from 14 s (183 irreducible k-points) to 19 s (1,229 irreducible k-points) on 4 vCPUs (AMD EPYC), summing to 66 s.", "BoltzTraP2, band interpolation and Boltzmann transport (8 atoms, 8 bands, 3,564 irreducible k-points): 40 s on 32 vCPUs (AMD EPYC).", "Together these used 93 vCPU-minutes."]}}